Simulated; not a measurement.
{"formula": "Rb3SbSe4", "space_group": "Pnma", "property": "relaxed structure and formation energy", "method": {"name": "r²SCAN+rVV10", "program": "dft"}, "notes": ["A learned potential took the relaxation's first steps, and DFT finished it. No distortion of lower symmetry was looked for, except any that an order of spins or orbitals brings, so the crystal may be unstable against one.", "The values with spin–orbit coupling rest on a further run, with no atom moved. All the others leave it out.", "The hull is built from a list of measured and predicted phases of these elements, in the same method. Most of those were relaxed by a learned potential and then loosely by DFT, which in a few left the potential's cell as it was.", "A label such as Rb1 counts that element's sites, in the structure's order.", "The formation energy is relative to bcc Rb, rhombohedral Sb and trigonal Se.", "The gap in r²SCAN+rVV10 is typically 20 to 30% too narrow, by our tests."], "values": {"formation_energy_eV_per_atom": -1.032, "energy_above_hull_meV_per_atom": 0, "cohesive_energy_eV_per_atom": 3.04, "band_gap_eV": 1.79, "gap_is_direct": true, "least_direct_gap_eV": 1.79, "density_g_per_cm3": 4.04, "volume_Å3_per_atom": 35.66, "magnetic_order": "none", "formation_energy_with_spin_orbit_eV_per_atom": -1.031, "band_gap_with_spin_orbit_eV": 1.78, "least_direct_gap_with_spin_orbit_eV": 1.78, "dimensions_of_bonding": 3, "is_polar": false, "nearest_neighbours_Å": {"Sb–Se": 2.48, "Rb–Se": 3.32}, "neighbours": {"Rb1": "7 Se at 3.32 to 3.87 Å", "Rb2": "7 Se at 3.43 to 3.78 Å", "Sb": "4 Se (3 at 2.48 and 1 at 2.50 Å) [SbSe₄ tetrahedron]", "Se1": "1 Sb at 2.50 Å and 6 Rb at 3.52 to 3.78 Å", "Se2": "1 Sb at 2.48 Å and 5 Rb (1 at 3.32, 2 at 3.43 and 2 at 3.48 Å)", "Se3": "1 Sb at 2.48 Å and 5 Rb at 3.53 to 3.87 Å"}, "lowest_mixture_of_other_formulas": [{"formula": "Rb3SbSe3", "space_group": "P2_13", "share_of_atoms": 0.438, "formation_energy_eV_per_atom": -1.128, "structure_is_from": "the Materials Project"}, {"formula": "Rb2Se3", "space_group": "Cmc2_1", "share_of_atoms": 0.312, "formation_energy_eV_per_atom": -0.967, "structure_is_from": "the Materials Project"}, {"formula": "RbSbSe2", "space_group": "P-1", "share_of_atoms": 0.25, "formation_energy_eV_per_atom": -0.819, "structure_is_from": "the Materials Project"}], "energy_above_that_mixture_meV_per_atom": -32}, "structure": {"cell": {"a": 9.85, "b": 11.433, "c": 10.134}, "sites": [["Rb", "4c", 0.1382, 0.25, 0.0884], ["Rb", "8d", 0.0587, 0.5441, 0.3028], ["Sb", "4c", 0.2213, 0.25, 0.5221], ["Se", "4c", -0.0046, 0.25, 0.4099], ["Se", "4c", 0.1847, 0.25, 0.764], ["Se", "8d", 0.1521, 0.5698, 0.9639]], "relaxed_in": "r²SCAN+rVV10", "before_relaxation": {"source": "a calculated one from the Materials Project", "space_group": "Pnma", "cell": {"a": 9.968, "b": 11.572, "c": 10.353}, "sites": [["Rb", "4c", 0.138, 0.25, 0.0811], ["Rb", "8d", 0.0656, 0.5445, 0.3018], ["Sb", "4c", 0.2217, 0.25, 0.5204], ["Se", "4c", 0.0013, 0.25, 0.4048], ["Se", "4c", 0.1783, 0.25, 0.7569], ["Se", "8d", 0.1502, 0.572, 0.967]]}}, "notes_on_the_results": {"notes": ["Another structure of this formula, one built by analogy with a form of K₃SbSe₄, in space group R3c, lies 6 meV per atom above the crystal.", "The relaxed crystal is itself among the listed phases, one from the Materials Project, and the Materials Project or the COD lists a sample in its space group.", "No moments survive from a start with parallel spins.", "The band gap is direct, at Γ."], "on_the_method": {"known_error": "On compounds with a large volume per atom in our tests, it missed measured formation enthalpies by 0.06 eV per atom and volumes by 1.7% on average. Its competing phases and elements may have used any of our builds. Put on one zero, their energies agreed within 0.13 meV per atom in nine of ten, but about one magnetic run in fifty ended in another state."}}, "run_times": {"relaxation_and_ground_state": ["The learned potential PET-MAD, first guess at the structure, which DFT may not use (32 atoms): 14 s on 4 vCPUs (Intel Xeon).", "r²SCAN+rVV10 single point (32 atoms, 8 k-points, spin-polarised): 30 s on 16 vCPUs (Intel Xeon).", "r²SCAN+rVV10 single point (32 atoms, 8 k-points): 16 s on 4 vCPUs (Intel Xeon 6975P-C).", "r²SCAN+rVV10 relaxation (32 atoms, 8 k-points, 7 steps): 52 s on 4 vCPUs (Intel Xeon 6975P-C).", "r²SCAN+rVV10 relaxation (32 atoms, 36 k-points, 2 steps): 4 s on one H100 GPU.", "r²SCAN+rVV10 single point with band energies (32 atoms, 8 k-points, bands at 46 k-points): 28 s on 16 vCPUs (AMD EPYC).", "r²SCAN+rVV10 single point with band energies (32 atoms, 8 k-points, bands at 14 k-points): 3 s on one H100 GPU.", "r²SCAN+rVV10+SOC single point with band energies (32 atoms, 8 k-points, bands at 12 k-points): 4 s on one H100 GPU.", "Together these used 21 vCPU-minutes and 11 s of an H100."]}}